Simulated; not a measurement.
{"formula": "TiC", "space_group": "Fm-3m", "property": "relaxed structure and ground state", "method": {"name": "BLYP", "program": "dft", "in_general": "The crystal is relaxed with density functional theory in a plane-wave PAW code, using BLYP, a GGA functional, with spin. DFT starts from a learned potential's guess (PET-MAD or PET-OMat) where that lies near the starting structure, and from the starting structure too where the guess goes far. A few collinear magnetic orders are tried wherever a moment survives, and the relaxation keeps the starting symmetry unless such an order lowers it. All this is at 0 K, for perfectly ordered crystals, without zero-point energy, spin–orbit coupling, a Hubbard U or long-range dispersion forces."}, "structure": {"cell": {"a": 4.38}, "sites": [["Ti", "4a", 0, 0, 0], ["C", "4b", 0.5, 0.5, 0.5]], "relaxed_in": "BLYP", "starting_structure": "a measured one from the Crystallography Open Database", "before_relaxation": {"space_group": "Fm-3m", "cell": {"a": 4.328}, "sites": [["Ti", "4a", 0, 0, 0], ["C", "4b", 0.5, 0.5, 0.5]]}}, "values": {"volume_Å3_per_atom": 10.5, "density_g_per_cm3": 4.73, "formation_energy_eV_per_atom": -0.808, "band_gap_eV": 0.0, "magnetic_order": "none"}, "measured": ["Measured at an unlisted temperature: a = 4.328 Å (Acta Chemica Scandinavica A 32, 89, 1978; COD 9012564). The relaxed volume is 3.6% larger."], "notes_on_the_results": {"notes": ["Relaxed TiC: space group Fm-3m, 2 atoms in the primitive cell, 10.50 Å³ per atom, 4.73 g/cm³", "Neighbours: Ti has 6 C at 2.19 Å and 12 Ti at 3.10 Å [TiC₆ octahedron]. C has 6 Ti at 2.19 Å.", "Formation energy: −0.808 eV per atom, from hcp Ti (space group P6_3/mmc) and graphite (space group P6_3/mmc).", "Magnetism: no moments. No lower state came from starting with parallel spins.", "Band gap (BLYP): none, so it is a metal. Its electrons could fill whole bands, but these overlap the next by at least 1.07 eV. The density of states at the Fermi level, averaged over about 0.1 eV, is 0.14 per eV per atom."]}, "run_times": {"this_calculation": ["BLYP single point, 4 runs (2 atoms): from 1 s (432 k-points, spin-polarised) to 2 s (14×14×14 k-mesh, spin-polarised, light settings) on 4 vCPUs (AMD EPYC), summing to 5 s.", "BLYP relaxation, 2 runs (2 atoms): 3 s (21×21×21 k-mesh, 3 steps) and 4 s (16×16×16 k-mesh, 6 steps) on 4 vCPUs (AMD EPYC).", "BLYP single point with band energies (2 atoms, 13×13×13 k-mesh, bands at 298 k-points): 1 s on 4 vCPUs (AMD EPYC).", "Together these used 52 vCPU-seconds."]}}